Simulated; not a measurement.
{"formula": "Y2WO6", "space_group": "P2_12_12_1", "property": "surface energy and band edges", "of": {"face": "(0 1 1)", "termination": "half a plane of O, with O at 0.46 Å beneath it as cut"}, "method": {"name": "r²SCAN on a slab, with HSE06 for the band edges that are marked so", "program": "dft", "known_error": "In our tests on ten faces, ionisation energies were on average 0.4 eV off in HSE06 and 0.8 in r²SCAN, and up to 1.1 and 1.7 too low (MgO), and seven faces' affinities 0.3 and 0.4 eV off on average, and up to 0.9 and 1.2; the surface energy is untested."}, "notes": ["The band edges are the crystal's own, and leave out the face's states in the gap.", "The cut leaves half of one plane on each side, and a face that ends in a whole plane can have very different values.", "The cut breaks 14.3 Y–O (2.28 to 2.39 Å) and 2.9 W–O (1.88 Å) bonds per nm², for the two new faces together.", "The slab is bare and stoichiometric. A learned potential (PET-OMat) chose its cut and starting positions, from which r²SCAN relaxed it, with its middle held. A reconstruction may have been missed.", "The values leave out spin–orbit coupling.", "The remaining notes are on the crystal's structure and ground state.", "A real form can lie above another if it is made at high pressure or temperature. DFT can also misrank two forms, as r²SCAN puts rutile above anatase, and hcp Co above bcc.", "In a wide-gap oxide of Ti, V, Nb, Ta, Mo or W, the gap in r²SCAN is typically 0 to 15% below the measured edge of absorption, by our tests."], "structure": {"cell": {"a": 5.22, "b": 9.049, "c": 9.905}, "sites": [["Y", "4a", 0.0196, 0.103, 0.4656], ["Y", "4a", 0.0369, 0.2195, 0.8719], ["W", "4a", 0.0392, 0.495, 0.3471], ["O", "4a", 0.0827, 0.8439, 0.0307], ["O", "4a", 0.1749, 0.9528, 0.2965], ["O", "4a", 0.1831, 0.6374, 0.8194], ["O", "4a", 0.1932, 0.6392, 0.2365], ["O", "4a", 0.2307, 0.1129, 0.0679], ["O", "4a", 0.2525, 0.4102, 0.9936]], "relaxed_in": "r²SCAN", "starting_structure": "a measured one from the Crystallography Open Database", "slab": {"atoms": 108, "thickness_A": 20.0, "surface_cell": {"a": 5.22, "b": 13.42, "gamma": 90.0}}}, "values": {"surface_energy_J_per_m2": 1.31, "ionisation_energy_eV": 6.51, "electron_affinity_eV": 2.6, "ionisation_energy_hse06_eV": 7.25, "electron_affinity_hse06_eV": 2.24, "gap_at_face_eV": 3.29, "filled_surface_states_above_valence_top_eV": 0.46, "empty_surface_states_below_conduction_bottom_eV": 0.17, "tensile_surface_stress_averaged_over_directions_N_per_m": 1.0, "outer_atoms_move_out_from_slab_middle_A": {"O": 0.07}}, "ground_state": {"method": "r²SCAN", "program": "dft", "energy_above_hull_meV_per_atom": 16, "magnetic_order": "none"}, "notes_on_the_results": {"notes": ["Another cut of this face gives 1.33 J/m².", "The remaining notes are on the crystal's structure and ground state.", "The crystal lies 16 meV per atom above another structure of this formula, one from the Materials Project in space group P2/c."]}, "run_times": {"this_property": ["The learned potential PET-OMat, first guess at the structure, which DFT may not use (36 atoms): 12 s on 4 vCPUs (AMD EPYC).", "The learned potential PET-OMat, screening and relaxations of candidate slabs, 5 runs: from 2.8 min (at most 128 atoms, 1 face) to 15 min (at most 128 atoms, 11 faces) on 16 vCPUs (AMD EPYC), summing to 29 min.", "r²SCAN relaxation in a fixed cell, 8 runs (8 k-points, cell with vacuum): from 42 s (72 atoms, 7 steps) to 1.7 min (108 atoms, 11 steps) on 16 vCPUs (AMD EPYC), summing to 8.9 min.", "r²SCAN single point, 12 runs (cell with vacuum): from 13 s (72 atoms, 3 k-points) to 59 s (108 atoms, 12 k-points) on 16 vCPUs (AMD EPYC), summing to 6.9 min.", "r²SCAN single point, 3 runs (36 atoms): from 29 s (36 k-points) to 41 s (32 k-points) on 4 vCPUs (AMD EPYC), summing to 1.9 min.", "r²SCAN single point with band energies, 4 runs (108 atoms, bands at 18 k-points, cell with vacuum): from 2.2 min (12 k-points) to 2.4 min (8 k-points) on 16 vCPUs (AMD EPYC), summing to 9.1 min.", "r²SCAN single point with band energies, 2 runs (36 atoms, bands at 1 k-point): 19 s (16 k-points) and 21 s (12 k-points) on 4 vCPUs (AMD EPYC).", "HSE06 single point with band energies (36 atoms, 12 k-points, bands at 3 k-points): 68 s on 16 vCPUs (AMD EPYC).", "HSE06 single point, 4 runs (72 atoms, cell with vacuum): from 86 s (3 k-points) to 2.3 min (6 k-points) on 16 vCPUs (AMD EPYC), summing to 7.5 min.", "Together these used 17 vCPU-hours.", "These runs were for 4 cuts of its faces together."]}}